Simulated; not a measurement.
{"formula": "C7H11MnN5O7", "space_group": "P-1", "property": "magnetic ordering temperature, exchange couplings and magnons", "method": {"name": "r²SCAN+rVV10 fit to collinear orders' energies, with a classical Monte Carlo", "program": "The DFT code and UppASD 6.0.2", "known_error": "On insulators in our tests, it came within a quarter of the measured ordering temperature for 8 of 17, and was mostly too high."}, "notes": ["These values belong to the calculated collinear order, which may well not be the real one, and another order would have others.", "The couplings are from the energies of collinear orders, with the relaxed crystal held. 16 runs were made, in cells of up to 124 atoms. The k-meshes have 8 to 18 points.", "The model leaves out anisotropy, which can hold a collinear order against a small gain.", "The Curie–Weiss temperature is much rougher than an ordering temperature, and can have the wrong sign where couplings compete.", "A coupling's neighbours are the number of such pairs that an atom of its first site has, on average.", "With the same couplings, quantum spins S would have mean-field and Curie–Weiss temperatures (S + 1)/S times as large as these classical ones.", "For Cr, Mn, Fe and Ni, r²SCAN's couplings are about 1.2 to 2.2 times too strong (judging by Alaei et al., arXiv:2504.15764). Classical spins order too low, which partly hides that in the temperature.", "The remaining notes are on the crystal's structure and ground state.", "Without a U, the gap in r²SCAN+rVV10 of a compound with moments on an open d shell can be several times too narrow.", "r²SCAN+rVV10 can choose the wrong magnetic order, or give one to a crystal that really has none."], "caution": "Some of these results are doubtful; see the notes after them.", "values": {"neel_temperature_K": null, "mean_field_temperature_K": 26, "curie_weiss_temperature_K": -26, "model_keeps_the_order": false, "magnon_bandwidth_meV": null, "mean_spins_with_what_they_induce_μB": {"Mn": 5.0}, "chief_couplings": [{"pair": "Mn–Mn", "distance_Å": 5.15, "neighbours": 1, "spins": "opposed", "J_meV": 0.01}, {"pair": "Mn–Mn", "distance_Å": 5.66, "neighbours": 1, "spins": "opposed", "J_meV": -3.39}, {"pair": "Mn–Mn", "distance_Å": 5.72, "neighbours": 1, "spins": "opposed", "J_meV": -3.21}, {"pair": "Mn–Mn", "distance_Å": 7.7, "neighbours": 2, "spins": "parallel", "J_meV": -0.01}, {"pair": "Mn–Mn", "distance_Å": 8.45, "neighbours": 2, "spins": "parallel", "J_meV": 0.0}]}, "structure": {"cell": {"a": 7.703, "b": 9.453, "c": 8.448, "alpha": 82.18, "beta": 86.58, "gamma": 72.57}, "sites": [["Mn", "2i", 0.2002, 0.1947, 0.0675], ["C", "2i", 0.0064, 0.4927, 0.9093], ["C", "2i", 0.0813, 0.9567, 0.9505], ["C", "2i", 0.1001, 0.7737, 0.465], ["C", "2i", 0.2543, 0.5411, 0.4493], ["C", "2i", 0.3071, 0.6355, 0.327], ["C", "2i", 0.3383, 0.3862, 0.4595], ["C", "2i", 0.5084, 0.4383, 0.2344], ["O", "2i", 0.0764, 0.3939, 0.1825], ["O", "2i", 0.0711, 0.8444, 0.8954], ["O", "2i", 0.0987, 0.3701, 0.8669], ["O", "2i", 0.2156, 0.0098, 0.9331], ["O", "2i", 0.2808, 0.0512, 0.2804], ["O", "2i", 0.3816, 0.9624, 0.642], ["O", "2i", 0.4604, 0.2037, -0.0166], ["N", "2i", 0.1207, 0.633, 0.5353], ["N", "2i", 0.2093, 0.7812, 0.3387], ["N", "2i", 0.2977, 0.2859, 0.5705], ["N", "2i", 0.4363, 0.5858, 0.2159], ["N", "2i", 0.4678, 0.3393, 0.3475], ["H", "2i", 0.0008, 0.8677, 0.51], ["H", "2i", 0.0469, 0.6072, 0.6349], ["H", "2i", 0.2136, 0.3187, 0.6644], ["H", "2i", 0.2596, 0.9516, 0.2941], ["H", "2i", 0.316, 0.9775, 0.7438], ["H", "2i", 0.3531, 0.1747, 0.5653], ["H", "2i", 0.4053, 0.0362, 0.3176], ["H", "2i", 0.4212, 0.8518, 0.642], ["H", "2i", 0.3862, 0.6087, 0.8512], ["H", "2i", 0.4258, 0.8707, 0.9829], ["H", "2i", 0.5065, 0.7147, 0.0894]], "relaxed_in": "r²SCAN+rVV10", "starting_structure": "a measured one from the Crystallography Open Database"}, "ground_state": {"method": "r²SCAN+rVV10", "program": "dft", "energy_above_hull_meV_per_atom": 108, "magnetic_order": "antiferromagnetic"}, "notes_on_the_results": {"notes": ["They are fitted to E = −Σ J e·e over pairs of unit vectors, so a positive J favours parallel spins. There are 7 couplings, out to 8.6 Å, which take in those of longer bonds. Of the couplings, 2 are too small to tell from none, and taken as none. The fit misses the energies by 0.00 meV per spin, where those energies span 6.6 meV per spin.", "All of one atom's couplings add up to: Mn +6.57 meV. In such a sum each counts as positive where it favours this order. In the model, parallel spins lie 6.6 meV per spin above this order, with the structure held.", "Cooled in UppASD, the model ends in a spiral or canted state, 0.02 meV per spin below this order. That gain is 0.7% of the cooled state's energy. In that state the Mn–Mn pairs at 5.15 Å that are opposed in this order have a mean cosine of +1.00, and the Mn–Mn pairs at 7.70 Å that are parallel in this order have a mean cosine of −1.00.", "In a classical Monte Carlo (UppASD) the cooled state orders at 2.0 K, against 26 K in mean field. Since that state isn't the collinear order that was calculated, only the mean-field figure, which is nearly the same for both, is given as a value. Its couplings of over a twentieth of the strongest join the spins only into chains. The Monte Carlo's figure then rests on what little holds the order together, and on the shape of the sample that was simulated, so it isn't given as a value. Whether and where the real crystal orders would also depend on quantum fluctuations and on the anisotropy, which is left out.", "The remaining notes are on the crystal's structure and ground state.", "The crystal's relaxation moved far from the starting structure.", "Its volume ends 8% smaller and its cell's c ends 13% shorter than in the measured structure from which it began. The calculation leaves out thermal and zero-point expansion."]}, "run_times": {"this_property": ["r²SCAN+rVV10 single point, 16 runs (spin-polarised): from 18 s (62 atoms, 18 k-points) to 45 s (124 atoms, 8 k-points) on 16 vCPUs (AMD EPYC), summing to 8.4 min.", "UppASD, classical Heisenberg Monte Carlo temperature scan with the model's ground state (2 spins and 7 couplings per cell, supercells of some thousands of spins): 25 s on 16 vCPUs (AMD EPYC).", "Together these used 2.4 vCPU-hours."]}}